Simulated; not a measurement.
{"subject": "A step of wet etching: the Si–N bond of SiF₃–NHSiF₃, attacked in water by HF₂⁻, with 3 further water molecules", "context": "The cluster is a free molecule that stands for one site of silicon nitride, with no lattice to hold it. The etchant is met in buffered and dilute HF. Clusters and etchants are crossed systematically, so this needn't be a workable etch, and one step's rate isn't a film's etch rate.", "cluster_smiles": "F[Si](F)(F)[NH:2][Si:1](F)(F)F", "etchant_smiles": "[F-:3].F", "numbered_atoms": "1 is the centre, 2 leaves it, and 3 or an atom like it attacks. Protons on N, O, S and halogens are free to move, so the names are of the starting forms.", "total_charge": -1, "method": {"search": "A learned potential (OrbMol-v2), with a correction for the solvent that we fitted to DFT, searched at random for the complexes, intermediates and saddles, with protons passing directly or by way of the other molecules. It kept only paths on which the named etchant breaks the named bond, though a water may bind the centre too, and which leave the cluster's other bonds whole. So an attack by another of the molecules, on another bond or on a capping group may be faster. Most of that search ran on a quicker network that we taught to copy the potential, which then refined the lowest. All structures are closed shells, so no path by way of radicals, or of the solid's own electrons and holes, was searched.", "structures_and_vibrations": "B3LYP-D4 in PySCF, in a C-PCM continuum of water with SMD's radii (but at least 2 Å for metals), then converged the lowest candidates, followed each saddle downhill to both its ends by relaxations in short steps, and gave the vibrations, by differences of its forces. Its basis is def2-SVP on H to F, and def2-TZVP on heavier atoms without the main groups' f functions, with diffuse functions on N, chalcogens and halogens. Every structure, vibration and energy here is from DFT or beyond. ", "energies": "Final energies are single points by PySCF, in the def2-TZVPD basis with density fitting, in SMD's continuum of water at 25 °C, with SMD18's radii for Br and I and at least 2 Å for each metal. Elements past Kr have def2's scalar-relativistic core potentials, and there is no other relativity, no spin–orbit coupling and no counterpoise correction. The second continuum is C-PCM, with 1.2 times the van der Waals radii (1.32 Å for H, and at least 2.4 Å for metals) and no surface tensions. The values in a vacuum are on the same structures. There most ions with two or more negative charges don't bind their last electrons, which only the basis holds in. CCSD(T) is a composite estimate of its basis limit in a vacuum, with ωB97M-V's solvation energy added: Hartree–Fock in quadruple zeta, MP2's correlation extrapolated from triple and quadruple zeta (both by PySCF), and Psi4's DLPNO-CCSD(T) less its local MP2 in triple zeta, with its normal cut-offs, but for a tight one on pairs and looser ones on triples. The bases are jun-cc-pV(n+d)Z for H, B to F and Al to Cl, cc-pwCVnZ for the d block, and aug-cc-pwCVnZ less its highest diffuse shell for the heavier p block, with core potentials from Cu on. The d block's outer cores and the heavier p block's d shells are correlated, and other cores are frozen. On 14 small reactions of ours, the local approximation was 0.014 eV (0.6% of their mean size) from canonical CCSD(T) on average, and at most 0.04 eV (3%), and bound every complex a little too weakly.", "charges_and_bond_orders": "Charges, Wiberg's bond orders (both in intrinsic atomic orbitals) and frontier levels are ωB97M-V's in SMD. Atoms are numbered by their lines in that point's own structure, and angles are in degrees.", "free_energies": "A free energy adds to each method's energy the zero-point and thermal terms of a rigid rotor and harmonic oscillator, with Grimme's free-rotor entropy for soft modes, at 1 mol/L. Each state is the lowest arrangement that was found for it, with no symmetry number or entropy of conformers, so values are for one bond. Changes of conformer and of hydrogen bonds, the moves of protons away from an intermediate's centre or within the reactants' and products' complexes, and a metal's uptake of water are all taken to be fast.", "barriers_and_rates": "The barrier is the largest rise in free energy along the path, from the separate reactants, their complex, or any intermediate that is reached before that rise's top. B3LYP-D4, with estimated thermal terms, judges which minima off the path are so reached. But where such a minimum seemed deep enough to raise the barrier, and its way in lay within about 30 kJ/mol of that top, ωB97M-V at 25 °C settles it for all methods. Every method's barrier is along the path that is lowest by ωB97M-V, which needn't be its own lowest. Rates are Eyring's, with no tunnelling or recrossing. The continuum is that of pure water at 25 °C at every temperature, which is a rough stand-in for a hot or concentrated bath, and its own entropy is counted in the energy. Bringing molecules together costs a gas's entropy here, so a barrier from the separate reactants probably grows too fast with temperature, by roughly 15 kJ/mol in 100 K, and these rates give no reliable activation energy."}, "known_errors": "These calculations missed their check against measurements, in every method. On 31 measured rates of molecules in water, ωB97M-V's barriers are 13 kJ/mol (17%) off on average, which is over a hundredfold in rate. It orders 49 of 53 clearly different pairs of molecules' rates rightly, but its differences are about as far off as the measured ones are large. Against 19 etch rates of Si, Ge and their compounds, each taken as one site's barrier, it's 27 kJ/mol (30%) off, and orders only 16 of 21 clear pairs rightly, so it doesn't predict selectivities. Its 22 activation energies are 30 kJ/mol (51%) too low on average. No molecule tested an oxidation, fluoride's attack on Si, or any bond of Si or Ge but Si–O, and nothing tested HfO₂, ZrO₂, a low-k film or any III–V compound but AlN. For Si–N bonds, ωB97M-V's barriers are 38 kJ/mol (40%) too low on average against six etch rates of silicon nitride, and they wrongly make it faster than silica in dilute HF. In our own tests, three new searches in place of the one, with an earlier and less thorough way of following them up, moved 102 barriers by 4 kJ/mol (6%) on average, 13 of them by over 10, and by at most 26. Converging and vibrating the structures again in a triple-zeta basis on every atom moved 21 smaller cases' barriers by 1.2 kJ/mol (1.4%) on average, and by at most 4. The forces leave out the grid's response. Adding it, on a finer grid, moved 34 structures' free energies by 0.3 kJ/mol on average (0.4% of a typical barrier), and by at most 3.", "separate_reactants": {"about": "The zero of every level is the cluster alone at 1 mol/L, and the etchant together with its waters at 1 mol/L, each in the continuum. The etchant's waters are arranged as in a further search, for forms with fewer hydrogen bonds, whose softer vibrations lower the free energy. ", "cluster": {"centre": "Si6", "centre's_charge": 2.12, "centre's_neighbours": [{"atoms": "Si6–N5", "group": "NH(Si), which leaves", "length_ang": 1.685, "bond_order": 0.79, "charge": -1.25, "hydrogen_bonds_accepted": 0}, {"atoms": "Si6–F7", "group": "F", "length_ang": 1.586, "bond_order": 0.67, "charge": -0.56, "hydrogen_bonds_accepted": 0, "angle_from_the_leaving_atom": 114}, {"atoms": "Si6–F8", "group": "F", "length_ang": 1.584, "bond_order": 0.66, "charge": -0.56, "hydrogen_bonds_accepted": 0, "angle_from_the_leaving_atom": 110}, {"atoms": "Si6–F9", "group": "F", "length_ang": 1.583, "bond_order": 0.67, "charge": -0.56, "hydrogen_bonds_accepted": 0, "angle_from_the_leaving_atom": 111}], "highest_filled_eV": -11.857, "lowest_empty_eV": 0.512, "imaginary_modes_counted_as_real_per_cm": ["30i"]}, "etchant_with_its_waters": {"molecules": "HF₂⁻ + 3 H₂O", "highest_filled_eV": -11.33, "imaginary_modes_counted_as_real_per_cm": ["52i"]}}, "mechanism": "associative: the centre takes a new group, and the bond breaks afterwards", "lowest_path_found": [{"point": "the reactants' complex", "molecules": "Si₂HNF₆ + HF₂⁻ + 3 H₂O", "free_energy_at_25_C_kJ_per_mol": {"ωB97M-V": 28.9, "PBE0-D3(BJ)": 28.6, "r²SCAN-D4": 21.2, "LC-ωPBE-D3(BJ)": 35.0, "ωB97M-V in C-PCM": 24.9}, "energy_without_thermal_terms_by_ωB97M-V_kJ_per_mol": -39.9, "centre": "Si6", "centre's_charge": 2.1, "centre's_neighbours": [{"atoms": "Si6–N5", "group": "NH(Si), which leaves", "length_ang": 1.676, "bond_order": 0.81, "charge": -1.27, "hydrogen_bonds_accepted": 0}, {"atoms": "Si6–F7", "group": "F", "length_ang": 1.587, "bond_order": 0.66, "charge": -0.56, "hydrogen_bonds_accepted": 0, "angle_from_the_leaving_atom": 116}, {"atoms": "Si6–F8", "group": "F", "length_ang": 1.586, "bond_order": 0.66, "charge": -0.56, "hydrogen_bonds_accepted": 0, "angle_from_the_leaving_atom": 112}, {"atoms": "Si6–F9", "group": "F", "length_ang": 1.59, "bond_order": 0.65, "charge": -0.57, "hydrogen_bonds_accepted": 0, "angle_from_the_leaving_atom": 110}]}, {"point": "saddle 1", "what": "Between the two ends of its descents, Si6–O13 forms.", "unstable_mode_per_cm": "56i", "that_mode_mostly_changes": ["Si6–O13"], "free_energy_at_25_C_kJ_per_mol": {"ωB97M-V": 31.7, "PBE0-D3(BJ)": 32.7, "r²SCAN-D4": 24.5, "LC-ωPBE-D3(BJ)": 38.6, "ωB97M-V in C-PCM": 27.0}, "energy_without_thermal_terms_by_ωB97M-V_kJ_per_mol": -40.2, "centre": "Si6", "centre's_charge": 2.09, "centre's_neighbours": [{"atoms": "Si6–N5", "group": "NH(Si), which leaves", "length_ang": 1.678, "bond_order": 0.81, "charge": -1.26, "hydrogen_bonds_accepted": 0}, {"atoms": "Si6–F7", "group": "F", "length_ang": 1.587, "bond_order": 0.66, "charge": -0.56, "hydrogen_bonds_accepted": 0, "angle_from_the_leaving_atom": 116}, {"atoms": "Si6–F8", "group": "F", "length_ang": 1.585, "bond_order": 0.67, "charge": -0.56, "hydrogen_bonds_accepted": 0, "angle_from_the_leaving_atom": 113}, {"atoms": "Si6–F9", "group": "F", "length_ang": 1.594, "bond_order": 0.65, "charge": -0.57, "hydrogen_bonds_accepted": 0, "angle_from_the_leaving_atom": 108}, {"atoms": "Si6–O13", "group": "OH₂", "length_ang": 3.169, "bond_order": 0.04, "charge": -0.78, "hydrogen_bonds_accepted": 1, "angle_from_the_leaving_atom": 77}]}, {"point": "intermediate 1", "what": "an adduct", "molecules": "Si₂H₃NOF₆ + HF₂⁻ + 2 H₂O", "free_energy_at_25_C_kJ_per_mol": {"ωB97M-V": -10.1, "PBE0-D3(BJ)": -15.4, "r²SCAN-D4": -23.9, "LC-ωPBE-D3(BJ)": -13.2, "ωB97M-V in C-PCM": -16.3}, "energy_without_thermal_terms_by_ωB97M-V_kJ_per_mol": -82.4, "centre": "Si6", "centre's_charge": 2.0, "centre's_neighbours": [{"atoms": "Si6–N5", "group": "NH(Si), which leaves", "length_ang": 1.736, "bond_order": 0.71, "charge": -1.23, "hydrogen_bonds_accepted": 0}, {"atoms": "Si6–F7", "group": "F", "length_ang": 1.633, "bond_order": 0.61, "charge": -0.6, "hydrogen_bonds_accepted": 0, "angle_from_the_leaving_atom": 121}, {"atoms": "Si6–F8", "group": "F", "length_ang": 1.679, "bond_order": 0.52, "charge": -0.64, "hydrogen_bonds_accepted": 0, "angle_from_the_leaving_atom": 92}, {"atoms": "Si6–F9", "group": "F", "length_ang": 1.704, "bond_order": 0.48, "charge": -0.63, "hydrogen_bonds_accepted": 0, "angle_from_the_leaving_atom": 89}, {"atoms": "Si6–O13", "group": "OH₂", "length_ang": 1.711, "bond_order": 0.58, "charge": -0.74, "hydrogen_bonds_accepted": 0, "angle_from_the_leaving_atom": 123}]}, {"point": "saddle 2", "what": "Between the two ends of its descents, H15 moves from O13 to O14 and H21 moves from F11 to F10.", "unstable_mode_per_cm": "510i", "that_mode_mostly_changes": ["O14–H15", "O13–H15"], "free_energy_at_25_C_kJ_per_mol": {"ωB97M-V": -11.5, "PBE0-D3(BJ)": -17.6, "r²SCAN-D4": -26.8, "LC-ωPBE-D3(BJ)": -15.2, "ωB97M-V in C-PCM": -16.7}, "energy_without_thermal_terms_by_ωB97M-V_kJ_per_mol": -79.1, "note": "By ωB97M-V, with the thermal terms, it lies under a neighbouring minimum, and so is no barrier from that side.", "centre": "Si6", "centre's_charge": 1.99, "centre's_neighbours": [{"atoms": "Si6–N5", "group": "NH(Si), which leaves", "length_ang": 1.74, "bond_order": 0.7, "charge": -1.23, "hydrogen_bonds_accepted": 0}, {"atoms": "Si6–F7", "group": "F", "length_ang": 1.637, "bond_order": 0.6, "charge": -0.6, "hydrogen_bonds_accepted": 0, "angle_from_the_leaving_atom": 120}, {"atoms": "Si6–F8", "group": "F", "length_ang": 1.685, "bond_order": 0.52, "charge": -0.65, "hydrogen_bonds_accepted": 0, "angle_from_the_leaving_atom": 92}, {"atoms": "Si6–F9", "group": "F", "length_ang": 1.715, "bond_order": 0.47, "charge": -0.64, "hydrogen_bonds_accepted": 0, "angle_from_the_leaving_atom": 88}, {"atoms": "Si6–O13", "group": "OH", "length_ang": 1.691, "bond_order": 0.63, "charge": -0.79, "hydrogen_bonds_accepted": 1, "angle_from_the_leaving_atom": 124}], "other_changing_bonds": [{"atoms": "F10–H21", "length_ang": 1.084, "bond_order": 0.47}, {"atoms": "F11–H21", "length_ang": 1.21, "bond_order": 0.35}, {"atoms": "O13–H15", "length_ang": 1.205, "bond_order": 0.41}, {"atoms": "O14–H15", "length_ang": 1.204, "bond_order": 0.42}]}, {"point": "intermediate 2", "what": "an adduct", "molecules": "Si₂H₂NOF₆⁻ + 2 HF + 2 H₂O", "free_energy_at_25_C_kJ_per_mol": {"ωB97M-V": -17.1, "PBE0-D3(BJ)": -17.4, "r²SCAN-D4": -25.8, "LC-ωPBE-D3(BJ)": -14.3, "ωB97M-V in C-PCM": -22.6}, "energy_without_thermal_terms_by_ωB97M-V_kJ_per_mol": -95.7, "centre": "Si6", "centre's_charge": 1.99, "centre's_neighbours": [{"atoms": "Si6–N5", "group": "NH(Si), which leaves", "length_ang": 1.745, "bond_order": 0.69, "charge": -1.22, "hydrogen_bonds_accepted": 0}, {"atoms": "Si6–F7", "group": "F", "length_ang": 1.722, "bond_order": 0.47, "charge": -0.64, "hydrogen_bonds_accepted": 0, "angle_from_the_leaving_atom": 88}, {"atoms": "Si6–F8", "group": "F", "length_ang": 1.638, "bond_order": 0.6, "charge": -0.6, "hydrogen_bonds_accepted": 0, "angle_from_the_leaving_atom": 120}, {"atoms": "Si6–F9", "group": "F", "length_ang": 1.687, "bond_order": 0.51, "charge": -0.65, "hydrogen_bonds_accepted": 0, "angle_from_the_leaving_atom": 92}, {"atoms": "Si6–O13", "group": "OH", "length_ang": 1.684, "bond_order": 0.65, "charge": -0.83, "hydrogen_bonds_accepted": 1, "angle_from_the_leaving_atom": 124}]}, {"point": "saddle 3", "what": "Between the two ends of its descents, Si6–F10 forms, H15 moves from O12 to O13 and H21 moves from F10 to F11.", "unstable_mode_per_cm": "92i", "that_mode_mostly_changes": ["Si6–F10"], "free_energy_at_25_C_kJ_per_mol": {"ωB97M-V": 18.5, "PBE0-D3(BJ)": 25.4, "r²SCAN-D4": 10.2, "LC-ωPBE-D3(BJ)": 23.4, "ωB97M-V in C-PCM": 15.7}, "energy_without_thermal_terms_by_ωB97M-V_kJ_per_mol": -56.9, "centre": "Si6", "centre's_charge": 1.98, "centre's_neighbours": [{"atoms": "Si6–N5", "group": "NH(Si), which leaves", "length_ang": 1.759, "bond_order": 0.68, "charge": -1.21, "hydrogen_bonds_accepted": 0}, {"atoms": "Si6–F7", "group": "F", "length_ang": 1.663, "bond_order": 0.54, "charge": -0.63, "hydrogen_bonds_accepted": 0, "angle_from_the_leaving_atom": 92}, {"atoms": "Si6–F8", "group": "F", "length_ang": 1.64, "bond_order": 0.57, "charge": -0.61, "hydrogen_bonds_accepted": 0, "angle_from_the_leaving_atom": 105}, {"atoms": "Si6–F9", "group": "F", "length_ang": 1.682, "bond_order": 0.51, "charge": -0.62, "hydrogen_bonds_accepted": 0, "angle_from_the_leaving_atom": 89}, {"atoms": "Si6–F10", "group": "FH", "length_ang": 2.551, "bond_order": 0.11, "charge": -0.6, "hydrogen_bonds_accepted": 0, "angle_from_the_leaving_atom": 81}, {"atoms": "Si6–O13", "group": "OH₂", "length_ang": 1.777, "bond_order": 0.52, "charge": -0.71, "hydrogen_bonds_accepted": 0, "angle_from_the_leaving_atom": 157}], "other_changing_bonds": [{"atoms": "F10–H21", "length_ang": 1.092, "bond_order": 0.46}, {"atoms": "F11–H21", "length_ang": 1.2, "bond_order": 0.36}, {"atoms": "O12–H15", "length_ang": 1.524, "bond_order": 0.19}, {"atoms": "O13–H15", "length_ang": 1.031, "bond_order": 0.63}], "other_imaginary_modes_counted_as_real_per_cm": ["64i"]}, {"point": "intermediate 3", "what": "an adduct", "molecules": "Si₂H₃NOF₇⁻ + HF + 2 H₂O", "free_energy_at_25_C_kJ_per_mol": {"ωB97M-V": -19.9, "PBE0-D3(BJ)": -9.3, "r²SCAN-D4": -21.9, "LC-ωPBE-D3(BJ)": -13.8, "ωB97M-V in C-PCM": -18.6}, "energy_without_thermal_terms_by_ωB97M-V_kJ_per_mol": -106.9, "centre": "Si6", "centre's_charge": 1.96, "centre's_neighbours": [{"atoms": "Si6–N5", "group": "NH(Si), which leaves", "length_ang": 1.803, "bond_order": 0.59, "charge": -1.22, "hydrogen_bonds_accepted": 0}, {"atoms": "Si6–F7", "group": "F", "length_ang": 1.722, "bond_order": 0.47, "charge": -0.61, "hydrogen_bonds_accepted": 1, "angle_from_the_leaving_atom": 91}, {"atoms": "Si6–F8", "group": "F", "length_ang": 1.705, "bond_order": 0.48, "charge": -0.63, "hydrogen_bonds_accepted": 0, "angle_from_the_leaving_atom": 88}, {"atoms": "Si6–F9", "group": "F", "length_ang": 1.69, "bond_order": 0.53, "charge": -0.64, "hydrogen_bonds_accepted": 0, "angle_from_the_leaving_atom": 171}, {"atoms": "Si6–F11", "group": "F", "length_ang": 1.684, "bond_order": 0.53, "charge": -0.64, "hydrogen_bonds_accepted": 0, "angle_from_the_leaving_atom": 97}, {"atoms": "Si6–O13", "group": "OH₂", "length_ang": 1.954, "bond_order": 0.36, "charge": -0.7, "hydrogen_bonds_accepted": 0, "angle_from_the_leaving_atom": 88}]}, {"point": "saddle 4", "what": "Between the two ends of its descents, H18 moves from O12 to N5 and H21 moves from F10 to O12.", "unstable_mode_per_cm": "733i", "that_mode_mostly_changes": ["N5–H18", "O12–H18"], "free_energy_at_25_C_kJ_per_mol": {"ωB97M-V": -3.8, "PBE0-D3(BJ)": -2.3, "r²SCAN-D4": -20.8, "LC-ωPBE-D3(BJ)": -3.2, "ωB97M-V in C-PCM": -2.7}, "energy_without_thermal_terms_by_ωB97M-V_kJ_per_mol": -84.3, "centre": "Si6", "centre's_charge": 1.97, "centre's_neighbours": [{"atoms": "Si6–N5", "group": "NH(Si), which leaves", "length_ang": 1.932, "bond_order": 0.47, "charge": -1.13, "hydrogen_bonds_accepted": 1}, {"atoms": "Si6–F7", "group": "F", "length_ang": 1.689, "bond_order": 0.52, "charge": -0.64, "hydrogen_bonds_accepted": 0, "angle_from_the_leaving_atom": 89}, {"atoms": "Si6–F8", "group": "F", "length_ang": 1.706, "bond_order": 0.48, "charge": -0.63, "hydrogen_bonds_accepted": 0, "angle_from_the_leaving_atom": 88}, {"atoms": "Si6–F9", "group": "F", "length_ang": 1.681, "bond_order": 0.52, "charge": -0.65, "hydrogen_bonds_accepted": 0, "angle_from_the_leaving_atom": 89}, {"atoms": "Si6–F11", "group": "F", "length_ang": 1.685, "bond_order": 0.53, "charge": -0.64, "hydrogen_bonds_accepted": 0, "angle_from_the_leaving_atom": 179}, {"atoms": "Si6–O13", "group": "OH₂", "length_ang": 1.847, "bond_order": 0.43, "charge": -0.73, "hydrogen_bonds_accepted": 0, "angle_from_the_leaving_atom": 91}], "other_changing_bonds": [{"atoms": "N5–H18", "length_ang": 1.382, "bond_order": 0.35}, {"atoms": "F10–H21", "length_ang": 1.333, "bond_order": 0.26}, {"atoms": "O12–H18", "length_ang": 1.155, "bond_order": 0.48}, {"atoms": "O12–H21", "length_ang": 1.071, "bond_order": 0.58}]}, {"point": "intermediate 4", "what": "an adduct", "molecules": "Si₂H₄NOF₇ + F⁻ + 2 H₂O", "free_energy_at_25_C_kJ_per_mol": {"ωB97M-V": -42.1, "PBE0-D3(BJ)": -34.0, "r²SCAN-D4": -50.7, "LC-ωPBE-D3(BJ)": -38.1, "ωB97M-V in C-PCM": -44.6}, "energy_without_thermal_terms_by_ωB97M-V_kJ_per_mol": -121.7, "centre": "Si6", "centre's_charge": 1.99, "centre's_neighbours": [{"atoms": "Si6–N5", "group": "NH₂(Si), which leaves", "length_ang": 2.055, "bond_order": 0.35, "charge": -1.0, "hydrogen_bonds_accepted": 0}, {"atoms": "Si6–F7", "group": "F", "length_ang": 1.688, "bond_order": 0.52, "charge": -0.64, "hydrogen_bonds_accepted": 0, "angle_from_the_leaving_atom": 85}, {"atoms": "Si6–F8", "group": "F", "length_ang": 1.703, "bond_order": 0.48, "charge": -0.62, "hydrogen_bonds_accepted": 0, "angle_from_the_leaving_atom": 85}, {"atoms": "Si6–F9", "group": "F", "length_ang": 1.674, "bond_order": 0.52, "charge": -0.64, "hydrogen_bonds_accepted": 0, "angle_from_the_leaving_atom": 87}, {"atoms": "Si6–F11", "group": "F", "length_ang": 1.67, "bond_order": 0.55, "charge": -0.63, "hydrogen_bonds_accepted": 0, "angle_from_the_leaving_atom": 177}, {"atoms": "Si6–O13", "group": "OH₂", "length_ang": 1.769, "bond_order": 0.51, "charge": -0.79, "hydrogen_bonds_accepted": 0, "angle_from_the_leaving_atom": 88}], "imaginary_modes_counted_as_real_per_cm": ["115i"]}, {"point": "saddle 5", "what": "Between the two ends of its descents, H21 moves from O14 to F11.", "unstable_mode_per_cm": "49i", "that_mode_mostly_changes": ["F11–H21", "O14–H21"], "free_energy_at_25_C_kJ_per_mol": {"ωB97M-V": -36.9, "PBE0-D3(BJ)": -28.3, "r²SCAN-D4": -46.2, "LC-ωPBE-D3(BJ)": -31.8, "ωB97M-V in C-PCM": -38.7}, "energy_without_thermal_terms_by_ωB97M-V_kJ_per_mol": -122.6, "centre": "Si6", "centre's_charge": 1.99, "centre's_neighbours": [{"atoms": "Si6–N5", "group": "NH₂(Si), which leaves", "length_ang": 2.047, "bond_order": 0.36, "charge": -1.0, "hydrogen_bonds_accepted": 0}, {"atoms": "Si6–F7", "group": "F", "length_ang": 1.666, "bond_order": 0.55, "charge": -0.63, "hydrogen_bonds_accepted": 0, "angle_from_the_leaving_atom": 178}, {"atoms": "Si6–F8", "group": "F", "length_ang": 1.671, "bond_order": 0.53, "charge": -0.64, "hydrogen_bonds_accepted": 0, "angle_from_the_leaving_atom": 87}, {"atoms": "Si6–F9", "group": "F", "length_ang": 1.678, "bond_order": 0.53, "charge": -0.64, "hydrogen_bonds_accepted": 0, "angle_from_the_leaving_atom": 86}, {"atoms": "Si6–F10", "group": "F", "length_ang": 1.7, "bond_order": 0.49, "charge": -0.62, "hydrogen_bonds_accepted": 0, "angle_from_the_leaving_atom": 85}, {"atoms": "Si6–O14", "group": "OH₂", "length_ang": 1.809, "bond_order": 0.48, "charge": -0.78, "hydrogen_bonds_accepted": 0, "angle_from_the_leaving_atom": 88}], "other_changing_bonds": [{"atoms": "F11–H21", "length_ang": 1.167, "bond_order": 0.38}, {"atoms": "O14–H21", "length_ang": 1.179, "bond_order": 0.45}]}, {"point": "intermediate 5", "what": "an adduct", "molecules": "Si₂H₃NOF₇⁻ + HF + 2 H₂O", "free_energy_at_25_C_kJ_per_mol": {"ωB97M-V": -41.2, "PBE0-D3(BJ)": -32.9, "r²SCAN-D4": -48.4, "LC-ωPBE-D3(BJ)": -36.3, "ωB97M-V in C-PCM": -46.7}, "energy_without_thermal_terms_by_ωB97M-V_kJ_per_mol": -124.0, "centre": "Si6", "centre's_charge": 1.98, "centre's_neighbours": [{"atoms": "Si6–N5", "group": "NH₂(Si), which leaves", "length_ang": 2.039, "bond_order": 0.36, "charge": -1.0, "hydrogen_bonds_accepted": 0}, {"atoms": "Si6–F7", "group": "F", "length_ang": 1.673, "bond_order": 0.55, "charge": -0.63, "hydrogen_bonds_accepted": 0, "angle_from_the_leaving_atom": 178}, {"atoms": "Si6–F8", "group": "F", "length_ang": 1.676, "bond_order": 0.52, "charge": -0.64, "hydrogen_bonds_accepted": 0, "angle_from_the_leaving_atom": 87}, {"atoms": "Si6–F9", "group": "F", "length_ang": 1.687, "bond_order": 0.53, "charge": -0.64, "hydrogen_bonds_accepted": 0, "angle_from_the_leaving_atom": 86}, {"atoms": "Si6–F11", "group": "F", "length_ang": 1.708, "bond_order": 0.48, "charge": -0.63, "hydrogen_bonds_accepted": 0, "angle_from_the_leaving_atom": 86}, {"atoms": "Si6–O13", "group": "OH", "length_ang": 1.774, "bond_order": 0.51, "charge": -0.81, "hydrogen_bonds_accepted": 1, "angle_from_the_leaving_atom": 88}]}, {"point": "saddle 6", "what": "Between the two ends of its descents, Si6–N5 breaks.", "unstable_mode_per_cm": "43i", "that_mode_mostly_changes": ["N5–Si6"], "free_energy_at_25_C_kJ_per_mol": {"ωB97M-V": -36.2, "PBE0-D3(BJ)": -25.2, "r²SCAN-D4": -42.9, "LC-ωPBE-D3(BJ)": -26.0, "ωB97M-V in C-PCM": -36.4}, "energy_without_thermal_terms_by_ωB97M-V_kJ_per_mol": -121.3, "centre": "Si6", "centre's_charge": 2.02, "centre's_neighbours": [{"atoms": "Si6–N5", "group": "NH₂(Si), which leaves", "length_ang": 2.8, "bond_order": 0.08, "charge": -1.03, "hydrogen_bonds_accepted": 0}, {"atoms": "Si6–F7", "group": "F", "length_ang": 1.636, "bond_order": 0.58, "charge": -0.61, "hydrogen_bonds_accepted": 0, "angle_from_the_leaving_atom": 174}, {"atoms": "Si6–F8", "group": "F", "length_ang": 1.662, "bond_order": 0.56, "charge": -0.62, "hydrogen_bonds_accepted": 0, "angle_from_the_leaving_atom": 74}, {"atoms": "Si6–F9", "group": "F", "length_ang": 1.681, "bond_order": 0.53, "charge": -0.63, "hydrogen_bonds_accepted": 0, "angle_from_the_leaving_atom": 84}, {"atoms": "Si6–F10", "group": "F", "length_ang": 1.689, "bond_order": 0.51, "charge": -0.61, "hydrogen_bonds_accepted": 1, "angle_from_the_leaving_atom": 82}, {"atoms": "Si6–O13", "group": "OH", "length_ang": 1.697, "bond_order": 0.65, "charge": -0.88, "hydrogen_bonds_accepted": 1, "angle_from_the_leaving_atom": 81}]}, {"point": "the products' complex", "molecules": "SiH₂OF₅⁻ + SiH₂NF₃ + 2 H₂O", "free_energy_at_25_C_kJ_per_mol": {"ωB97M-V": -86.9, "PBE0-D3(BJ)": -69.2, "r²SCAN-D4": -90.2, "LC-ωPBE-D3(BJ)": -73.3, "ωB97M-V in C-PCM": -87.8}, "energy_without_thermal_terms_by_ωB97M-V_kJ_per_mol": -173.5, "centre": "Si6", "centre's_charge": 2.01, "centre's_neighbours": [{"atoms": "Si6–N5", "group": "NH₂(Si), which leaves", "length_ang": 3.862, "bond_order": 0, "charge": -1.07, "hydrogen_bonds_accepted": 0}, {"atoms": "Si6–F7", "group": "F", "length_ang": 1.678, "bond_order": 0.52, "charge": -0.65, "hydrogen_bonds_accepted": 0}, {"atoms": "Si6–F8", "group": "F", "length_ang": 1.674, "bond_order": 0.54, "charge": -0.64, "hydrogen_bonds_accepted": 0}, {"atoms": "Si6–F9", "group": "F", "length_ang": 1.699, "bond_order": 0.5, "charge": -0.62, "hydrogen_bonds_accepted": 0}, {"atoms": "Si6–F10", "group": "F", "length_ang": 1.681, "bond_order": 0.53, "charge": -0.65, "hydrogen_bonds_accepted": 0}, {"atoms": "Si6–F11", "group": "F", "length_ang": 1.727, "bond_order": 0.47, "charge": -0.6, "hydrogen_bonds_accepted": 2}, {"atoms": "Si6–O14", "group": "OH₂", "length_ang": 1.898, "bond_order": 0.39, "charge": -0.7, "hydrogen_bonds_accepted": 0}]}], "barrier": {"at_25_C_kJ_per_mol": {"ωB97M-V": 35.6, "PBE0-D3(BJ)": 42.9, "r²SCAN-D4": 36.0, "LC-ωPBE-D3(BJ)": 38.6, "ωB97M-V in C-PCM": 38.2}, "range_over_the_methods_kJ_per_mol": 7.3, "that_range_as_percent_of_ωB97M-V's_barrier": 20, "by_ωB97M-V_it_runs": "from intermediate 2 to saddle 3", "its_parts_by_ωB97M-V_kJ_per_mol": {"energy_in_a_vacuum": 95.9, "the_continuum": -57.1, "zero_point_energy": -4.5, "thermal_enthalpy": -0.1, "minus_T_times_entropy": 1.4}, "the_same_rise_by_the_structures'_B3LYP-D4_kJ_per_mol": 41.4}, "rates": [{"celsius": 25, "barrier_by_ωB97M-V_kJ_per_mol": 35.6, "log10_of_the_rate_per_second_with_1_mol_per_L_of_etchant": {"ωB97M-V": 6.6, "PBE0-D3(BJ)": 5.3, "r²SCAN-D4": 6.5, "LC-ωPBE-D3(BJ)": 6.0, "ωB97M-V in C-PCM": 6.1}}, {"celsius": 80, "barrier_by_ωB97M-V_kJ_per_mol": 43.8, "log10_of_the_rate_per_second_with_1_mol_per_L_of_etchant": {"ωB97M-V": 6.4, "PBE0-D3(BJ)": 6.2, "r²SCAN-D4": 7.4, "LC-ωPBE-D3(BJ)": 5.4, "ωB97M-V in C-PCM": 7.1}}], "another_path": {"mechanism": "associative: the centre takes a new group, and the bond breaks afterwards", "points": ["the reactants' complex", "saddle 1", "intermediate 1", "saddle 2", "intermediate 2", "saddle 3", "intermediate 3", {"point": "saddle 7", "what": "Between the two ends of its descents, H17 moves from O12 to N5 and H19 moves from O13 to F10.", "unstable_mode_per_cm": "811i", "that_mode_mostly_changes": ["N5–H17", "O12–H17"], "free_energy_at_25_C_kJ_per_mol": {"ωB97M-V": -6.0, "PBE0-D3(BJ)": -5.4, "r²SCAN-D4": -23.1, "LC-ωPBE-D3(BJ)": -6.4, "ωB97M-V in C-PCM": -4.9}, "energy_without_thermal_terms_by_ωB97M-V_kJ_per_mol": -84.1, "centre": "Si6", "centre's_charge": 1.97, "centre's_neighbours": [{"atoms": "Si6–N5", "group": "NH(Si), which leaves", "length_ang": 1.931, "bond_order": 0.47, "charge": -1.12, "hydrogen_bonds_accepted": 1}, {"atoms": "Si6–F7", "group": "F", "length_ang": 1.686, "bond_order": 0.53, "charge": -0.64, "hydrogen_bonds_accepted": 0, "angle_from_the_leaving_atom": 89}, {"atoms": "Si6–F8", "group": "F", "length_ang": 1.683, "bond_order": 0.54, "charge": -0.64, "hydrogen_bonds_accepted": 0, "angle_from_the_leaving_atom": 179}, {"atoms": "Si6–F9", "group": "F", "length_ang": 1.709, "bond_order": 0.48, "charge": -0.63, "hydrogen_bonds_accepted": 0, "angle_from_the_leaving_atom": 88}, {"atoms": "Si6–F11", "group": "F", "length_ang": 1.678, "bond_order": 0.52, "charge": -0.64, "hydrogen_bonds_accepted": 0, "angle_from_the_leaving_atom": 89}, {"atoms": "Si6–O13", "group": "OH₂", "length_ang": 1.858, "bond_order": 0.42, "charge": -0.73, "hydrogen_bonds_accepted": 0, "angle_from_the_leaving_atom": 90}], "other_changing_bonds": [{"atoms": "N5–H17", "length_ang": 1.355, "bond_order": 0.37}, {"atoms": "F10–H19", "length_ang": 1.326, "bond_order": 0.26}, {"atoms": "O12–H17", "length_ang": 1.174, "bond_order": 0.46}, {"atoms": "O13–H19", "length_ang": 1.072, "bond_order": 0.57}]}, "intermediate 5", "saddle 6", "the products' complex"], "barrier_at_25_C_kJ_per_mol": {"ωB97M-V": 35.6, "PBE0-D3(BJ)": 42.9, "r²SCAN-D4": 36.0, "LC-ωPBE-D3(BJ)": 38.6, "ωB97M-V in C-PCM": 38.2}}, "other_minima": [{"point": "intermediate 6", "what": "an adduct", "molecules": "Si₂HNF₇⁻ + HF + 3 H₂O", "free_energy_at_25_C_kJ_per_mol": {"ωB97M-V": -39.2, "PBE0-D3(BJ)": -34.5, "r²SCAN-D4": -45.9, "LC-ωPBE-D3(BJ)": -31.5, "ωB97M-V in C-PCM": -39.8}, "energy_without_thermal_terms_by_ωB97M-V_kJ_per_mol": -121.1, "centre": "Si6", "centre's_charge": 2.02, "centre's_neighbours": [{"atoms": "Si6–N5", "group": "NH(Si), which leaves", "length_ang": 1.733, "bond_order": 0.71, "charge": -1.23, "hydrogen_bonds_accepted": 0}, {"atoms": "Si6–F7", "group": "F", "length_ang": 1.706, "bond_order": 0.5, "charge": -0.62, "hydrogen_bonds_accepted": 1, "angle_from_the_leaving_atom": 92}, {"atoms": "Si6–F8", "group": "F", "length_ang": 1.703, "bond_order": 0.49, "charge": -0.63, "hydrogen_bonds_accepted": 0, "angle_from_the_leaving_atom": 89}, {"atoms": "Si6–F9", "group": "F", "length_ang": 1.64, "bond_order": 0.59, "charge": -0.59, "hydrogen_bonds_accepted": 1, "angle_from_the_leaving_atom": 121}, {"atoms": "Si6–F11", "group": "F", "length_ang": 1.632, "bond_order": 0.61, "charge": -0.6, "hydrogen_bonds_accepted": 0, "angle_from_the_leaving_atom": 124}]}], "net_reaction": {"about": "That bond's reaction with the neutral reagent, between separate molecules in the continuum with no explicit water, each at 1 mol/L but for water, which is pure. Against eight measured equilibria, ωB97M-V's net reactions are 28 kJ/mol (109%) too favourable for the four in which HF replaces a borate's OH, and 6 (47%) off on average for the rest. Against the NBS tables (Wagman et al., J. Phys. Chem. Ref. Data 11, Suppl. 2, 1982), ωB97M-V in SMD hydrates a lone HF 14 kJ/mol (43%) too weakly, and a water 4 kJ/mol (16%) too strongly, which by itself makes the side with HF too high.", "smiles": "F + F[Si](F)(F)N[Si](F)(F)F >> F[Si](F)(F)F + N[Si](F)(F)F", "free_energy_at_25_C_kJ_per_mol": {"ωB97M-V": -63.9, "PBE0-D3(BJ)": -61.0, "r²SCAN-D4": -68.7, "LC-ωPBE-D3(BJ)": -59.6, "CCSD(T)": -65.9, "ωB97M-V in C-PCM": -66.3}, "energy_without_thermal_terms_by_ωB97M-V_kJ_per_mol": -53.8}, "other_saddles_or_held_points": {"about": "These are the structures' own B3LYP-D4 energies, with no thermal terms, above the reactants' complex. None is on the paths above.", "list": [{"between": ["the products' complex", "an adduct"], "is_a_saddle": true, "energy_kJ_per_mol": -69.3, "changing_bonds_ang": ["N–Si 3.27"]}, {"between": ["intermediate 6", "an adduct"], "is_a_saddle": true, "energy_kJ_per_mol": -39.4, "changing_bonds_ang": ["Si–F 2.25", "F–H 1.07", "O–H 1.29"]}, {"between": ["intermediate 6", "intermediate 3"], "is_a_saddle": true, "energy_kJ_per_mol": -39.0, "changing_bonds_ang": ["Si–O 2.73"]}, {"between": ["intermediate 3", "an adduct"], "is_a_saddle": true, "energy_kJ_per_mol": -22.5, "changing_bonds_ang": ["O–H 1.27", "O–H 1.16"]}, {"between": ["intermediate 5", "an adduct"], "is_a_saddle": true, "energy_kJ_per_mol": -20.7, "changing_bonds_ang": ["N–H 1.70", "O–H 1.20", "O–H 1.23", "O–H 1.02"]}, {"between": ["intermediate 2", "an adduct"], "is_a_saddle": true, "energy_kJ_per_mol": -7.1, "changing_bonds_ang": ["Si–F 2.19", "F–H 1.10", "O–H 1.26"]}, {"between": ["intermediate 2", "an adduct"], "is_a_saddle": true, "energy_kJ_per_mol": -2.1, "changing_bonds_ang": ["N–H 1.26", "F–H 1.08", "F–H 1.21", "F–H 1.49", "O–H 1.26"]}, {"between": ["intermediate 5", "an adduct"], "is_a_saddle": true, "energy_kJ_per_mol": -1.3, "changing_bonds_ang": ["Si–F 2.55", "F–H 1.22", "F–H 1.08"]}, {"between": ["the reactants' complex", "intermediate 2"], "is_a_saddle": true, "energy_kJ_per_mol": 5.2, "changing_bonds_ang": ["Si–O 2.91"]}]}, "starts_in_the_search": 8224, "doubts": ["Some of these results are doubtful; see the notes after them."], "series": ["SiF₃ bound to N, in which what changes is the group that leaves", "SiF₃–NHSiF₃ with each etchant"], "structures_ang": {"the separate cluster": ["F -1.192 -1.942 1.298", "Si -0.971 -1.189 -0.080", "F -2.202 -0.207 -0.252", "F -1.034 -2.305 -1.202", "N 0.475 -0.327 -0.174", "Si 0.822 1.293 0.136", "F 0.845 2.208 -1.158", "F -0.275 1.902 1.103", "F 2.249 1.455 0.803", "H 1.283 -0.887 -0.474"], "the reactants' complex": ["F -2.620 -1.352 -0.841", "Si -1.343 -1.229 -1.769", "F -0.567 -2.614 -1.772", "F -1.895 -1.113 -3.260", "N -0.405 0.100 -1.351", "Si 0.944 0.765 -2.089", "F 2.339 0.406 -1.421", "F 0.884 2.349 -2.122", "F 1.052 0.240 -3.586", "F -2.219 0.013 2.259", "F -1.298 1.523 0.761", "O -0.535 -2.033 1.293", "O 1.285 1.853 1.215", "O 1.957 -0.790 1.538", "H 0.299 1.824 1.149", "H 0.344 -1.599 1.375", "H -0.756 0.627 -0.509", "H -1.160 -1.382 1.663", "H 1.477 2.440 1.961", "H 2.276 -0.916 2.443", "H -1.822 0.711 1.594", "H 1.764 0.178 1.467"], "saddle 1": ["F -2.622 -1.283 -0.840", "Si -1.362 -1.133 -1.787", "F -0.591 -2.520 -1.848", "F -1.938 -0.958 -3.262", "N -0.403 0.163 -1.315", "Si 1.002 0.768 -2.006", "F 2.371 0.289 -1.361", "F 1.042 2.352 -2.051", "F 1.079 0.253 -3.512", "F -2.200 -0.122 2.309", "F -1.417 1.486 0.837", "O -0.473 -2.116 1.326", "O 1.196 1.763 0.997", "O 1.973 -0.782 1.637", "H 0.213 1.790 1.082", "H 0.394 -1.661 1.423", "H -0.776 0.678 -0.479", "H -1.116 -1.480 1.693", "H 1.527 2.543 1.465", "H 2.222 -0.815 2.573", "H -1.862 0.618 1.653", "H 1.742 0.164 1.466"], "intermediate 1": ["F -1.814 -0.518 -4.494", "Si -0.647 -0.803 -3.441", "F -1.155 -2.052 -2.591", "F 0.563 -1.367 -4.313", "N -0.335 0.591 -2.574", "Si 0.844 0.758 -1.312", "F 2.377 1.209 -1.648", "F 0.403 2.350 -1.011", "F 1.269 -0.878 -1.527", "F 0.026 -1.512 3.893", "F -0.573 0.662 4.249", "O 0.703 -1.863 1.397", "O 0.523 0.395 0.330", "O -0.418 1.999 2.011", "H 0.124 1.087 1.010", "H 0.081 -2.495 1.003", "H -0.900 1.410 -2.800", "H 0.431 -1.770 2.351", "H 0.597 -0.567 0.745", "H -0.509 1.513 2.876", "H -0.276 -0.426 4.081", "H -1.316 2.274 1.766"], "saddle 2": ["F -1.808 -0.530 -4.489", "Si -0.640 -0.800 -3.431", "F -1.142 -2.059 -2.588", "F 0.574 -1.352 -4.305", "N -0.351 0.598 -2.565", "Si 0.824 0.771 -1.292", "F 2.360 1.218 -1.639", "F 0.387 2.377 -1.028", "F 1.253 -0.872 -1.533", "F -0.018 -1.507 3.946", "F -0.524 0.720 4.154", "O 0.715 -1.919 1.407", "O 0.500 0.435 0.333", "O -0.384 1.957 1.977", "H 0.049 1.208 1.139", "H 0.106 -2.563 1.014", "H -0.918 1.413 -2.798", "H 0.429 -1.825 2.347", "H 0.590 -0.506 0.704", "H -0.460 1.464 2.866", "H -0.259 -0.456 4.054", "H -1.283 2.228 1.726"], "intermediate 2": ["F -2.633 -1.795 2.220", "Si -1.225 -1.871 1.476", "F -1.608 -2.063 -0.069", "F -0.617 -3.286 1.904", "N -0.128 -0.667 1.827", "Si -0.371 1.042 1.566", "F -1.887 0.650 0.852", "F -1.148 1.945 2.690", "F 1.118 1.406 2.270", "F 2.376 1.913 -0.637", "F -1.214 1.545 -2.159", "O 2.127 -0.689 -1.563", "O 0.100 1.860 0.171", "O -0.425 -0.706 -2.352", "H -0.884 0.561 -2.259", "H 2.340 0.225 -1.280", "H 0.748 -0.954 2.265", "H 1.429 1.926 -0.271", "H 2.754 -0.888 -2.275", "H -0.498 1.808 -0.609", "H 0.537 -0.716 -2.074", "H -0.890 -1.246 -1.689"], "saddle 3": ["F -2.334 0.119 -4.029", "Si -2.115 -0.192 -2.474", "F -3.587 -0.207 -1.850", "F -1.671 -1.727 -2.438", "N -1.068 0.915 -1.814", "Si -0.585 0.990 -0.124", "F 0.619 2.090 -0.450", "F -1.632 2.040 0.577", "F -1.484 -0.401 0.169", "F 1.180 -0.657 -0.950", "F 1.125 -2.730 0.027", "O 0.321 -1.799 2.310", "O 0.328 0.560 1.339", "O 2.790 1.303 1.725", "H 0.258 -0.383 1.749", "H 0.600 -2.286 1.485", "H -0.619 1.569 -2.454", "H -0.563 -2.132 2.527", "H 1.276 0.897 1.457", "H 3.094 1.989 1.108", "H 1.153 -1.650 -0.496", "H 2.915 1.689 2.607"], "intermediate 3": ["F 2.616 1.378 -0.864", "Si 2.277 0.693 0.545", "F 2.150 1.938 1.552", "F 3.666 0.007 0.957", "N 0.921 -0.245 0.615", "Si 0.624 -1.723 -0.374", "F -0.986 -1.839 0.224", "F 2.170 -1.511 -1.061", "F 0.281 -2.947 -1.487", "F -1.805 2.067 1.216", "F 1.181 -2.838 0.758", "O -0.851 1.894 -1.346", "O -0.067 -0.571 -1.793", "O -2.505 -0.203 1.669", "H -2.109 1.111 1.406", "H -0.374 0.363 -1.567", "H 0.197 0.051 1.266", "H -1.142 2.028 -0.418", "H -0.101 2.497 -1.467", "H -0.739 -0.978 -2.363", "H -1.973 -0.831 1.121", "H -3.430 -0.342 1.410"], "saddle 4": ["F -2.111 2.465 0.884", "Si -1.767 0.912 0.863", "F -2.783 0.296 1.935", "F -2.280 0.331 -0.529", "N -0.187 0.443 1.241", "Si 1.246 1.162 0.163", "F 1.327 2.495 1.197", "F 0.053 1.895 -0.812", "F 2.336 0.269 1.079", "F 1.547 -2.625 -0.245", "F 2.471 1.796 -0.806", "O 0.074 -2.058 1.559", "O 1.137 -0.284 -0.981", "O -0.694 -0.450 -2.891", "H -0.526 0.162 -3.625", "H -0.778 -2.514 1.464", "H 0.021 0.692 2.216", "H -0.091 -0.928 1.381", "H 0.443 -0.303 -1.701", "H 1.352 -1.241 -0.692", "H 0.718 -2.394 0.773", "H -1.506 -0.118 -2.474"], "intermediate 4": ["F -1.634 2.529 1.473", "Si -1.552 0.970 1.231", "F -2.500 0.335 2.342", "F -2.231 0.574 -0.142", "N 0.041 0.333 1.402", "Si 1.397 0.994 0.007", "F 1.776 2.176 1.150", "F 0.118 1.956 -0.574", "F 2.482 -0.079 0.695", "F 1.183 -2.614 -0.854", "F 2.485 1.606 -1.103", "O 0.001 -2.499 1.497", "O 0.852 -0.303 -1.066", "O -1.040 0.054 -2.943", "H -1.791 0.496 -2.516", "H -0.899 -2.849 1.424", "H 0.435 0.596 2.314", "H 0.017 -0.719 1.411", "H 0.162 -0.111 -1.753", "H 1.042 -1.437 -0.962", "H 0.421 -2.672 0.616", "H -0.766 0.663 -3.648"], "saddle 5": ["F 1.234 2.632 1.818", "Si 1.229 2.051 0.350", "F 2.709 1.822 -0.157", "F 0.653 3.226 -0.555", "N 0.250 0.646 0.159", "Si 0.625 -0.890 1.459", "F 0.974 -2.117 2.530", "F -0.782 -1.592 0.895", "F -0.209 0.016 2.598", "F 2.069 -0.062 1.804", "F 0.527 -1.343 -2.004", "O -2.537 1.038 -0.149", "O -2.148 -0.917 -2.052", "O 1.479 -1.728 0.101", "H 2.436 -1.579 0.073", "H -0.772 0.872 0.219", "H -3.075 0.658 0.562", "H -2.495 0.333 -0.843", "H -1.178 -1.091 -2.071", "H 0.357 0.273 -0.799", "H 1.030 -1.591 -0.981", "H -2.377 -0.657 -2.957"], "intermediate 5": ["F -2.070 2.197 -0.252", "Si -0.559 2.579 -0.514", "F -0.509 3.019 -2.043", "F -0.158 3.878 0.293", "N 0.515 1.254 -0.265", "Si 0.544 0.485 1.623", "F 0.582 -0.093 3.192", "F 1.560 -0.703 1.018", "F 1.843 1.528 1.889", "F -0.840 -2.878 1.066", "F -0.551 1.737 2.010", "O -0.221 -0.630 -2.207", "O -0.842 -0.519 1.154", "O 0.207 -3.217 -1.396", "H 1.151 -3.414 -1.298", "H -0.032 -1.569 -1.953", "H 1.482 1.527 -0.483", "H 0.283 0.487 -0.948", "H -1.693 -0.199 1.486", "H -0.831 -1.804 1.126", "H 0.278 -0.484 -3.025", "H -0.141 -3.179 -0.476"], "saddle 6": ["F 2.173 -2.773 0.026", "Si 2.036 -1.240 0.449", "F 2.612 -0.389 -0.763", "F 3.100 -1.075 1.626", "N 0.425 -0.945 0.795", "Si -1.125 -0.960 -1.537", "F -2.123 -1.097 -2.825", "F -1.486 -2.367 -0.730", "F 0.201 -1.748 -2.206", "F -2.219 -0.174 -0.520", "F 2.009 1.602 1.251", "O -2.096 1.571 1.613", "O -0.352 0.535 -1.753", "O 0.042 2.409 0.128", "H 0.153 -0.051 1.200", "H -0.112 -1.707 1.207", "H -2.222 0.857 0.956", "H -1.837 1.117 2.430", "H 0.467 0.467 -2.266", "H -0.114 1.752 -0.606", "H 1.177 1.976 0.772", "H -0.710 2.240 0.749"], "the products' complex": ["F 0.746 -2.493 -2.989", "Si 0.345 -2.635 -1.453", "F 1.636 -2.116 -0.651", "F 0.328 -4.214 -1.203", "N -1.112 -2.014 -0.974", "Si 0.423 1.529 -1.060", "F 0.313 2.796 0.034", "F -0.475 2.306 -2.240", "F 0.591 0.110 -1.979", "F 1.875 2.115 -1.673", "F -1.012 0.847 -0.382", "O -1.966 0.815 2.157", "O 0.682 0.712 2.751", "O 1.426 0.628 0.275", "H -1.266 -1.013 -0.840", "H -0.304 0.801 2.684", "H -1.734 0.897 1.208", "H -2.432 1.636 2.377", "H 1.132 0.678 1.250", "H -1.821 -2.606 -0.547", "H 1.639 -0.300 0.074", "H 0.988 1.525 3.181"], "saddle 7": ["F 1.458 -0.911 -1.563", "Si 0.941 -1.686 -0.274", "F 0.727 -3.213 -0.667", "F 2.213 -1.736 0.697", "N -0.335 -0.880 0.495", "Si -2.009 -0.744 -0.458", "F -2.521 -2.164 0.292", "F -3.448 -0.631 -1.323", "F -1.269 -1.590 -1.744", "F -0.772 2.842 -0.222", "F -2.587 0.241 0.771", "O 0.406 1.365 1.394", "O -1.416 0.801 -1.303", "O 3.065 1.348 1.094", "H -0.540 -1.329 1.396", "H 1.398 1.423 1.282", "H 0.076 0.327 0.953", "H -0.021 2.063 0.781", "H -1.147 1.722 -0.825", "H -0.875 0.675 -2.097", "H 3.332 1.665 0.216", "H 3.324 0.412 1.104"], "intermediate 6": ["F 2.876 0.596 -0.533", "Si 2.293 0.233 0.906", "F 2.165 1.629 1.672", "F 3.493 -0.519 1.643", "N 0.824 -0.564 0.951", "Si 0.498 -2.112 0.245", "F -1.113 -2.081 0.806", "F 2.107 -2.167 -0.312", "F -0.045 -2.241 -1.297", "F -1.499 1.749 1.328", "F 0.718 -3.538 1.008", "O 0.108 2.312 -0.873", "O -1.291 0.335 -2.205", "O -2.662 0.052 0.099", "H -2.033 1.013 0.816", "H -0.707 1.037 -1.828", "H 0.055 -0.069 1.405", "H -0.059 3.204 -1.212", "H -0.413 2.254 -0.046", "H -0.761 -0.479 -2.178", "H -2.281 -0.792 0.422", "H -2.271 0.147 -0.816"]}, "notes_on_the_results": {"doubts": ["For intermediate 4: a further imaginary mode of 115i cm⁻¹ remained, though it was pushed along that mode and relaxed again."]}, "run_times": ["search by a learned potential (OrbMol-v2) plus a model of solvation, 2 runs (12 to 22 atoms): 333 to 1,640 s each on 16 vCPUs (AMD EPYC).", "convergence of saddles, with the descents to their ends, by B3LYP-D4 in C-PCM water, in PySCF, 18 runs (22 atoms): 218 to 1,143 s each on 8 vCPUs (AMD EPYC, Intel Xeon).", "relaxation of the lowest candidates by B3LYP-D4 in C-PCM water, in PySCF, 11 runs (22 atoms): 45 to 513 s each on 8 vCPUs (AMD EPYC, Intel Xeon).", "vibrations by B3LYP-D4 in C-PCM water, in PySCF, 15 runs (22 atoms): 582 to 878 s each on 16 vCPUs (AMD EPYC, Intel Xeon).", "def2-TZVPD single points in PySCF, in four functionals in SMD water, and in ωB97M-V also in C-PCM and a vacuum, 26 runs (2 to 22 atoms): 11 to 1,209 s each on 4 vCPUs (AMD EPYC, Intel Xeon).", "search by a learned potential (OrbMol-v2) plus a model of solvation, 4 runs (2 to 10 atoms): 11 to 235 s each on 4 vCPUs (AMD EPYC, Intel Xeon).", "relaxation of the lowest candidates by B3LYP-D4 in C-PCM water, in PySCF, 5 runs (2 to 12 atoms): 12 to 251 s each on 4 vCPUs (AMD EPYC, Intel Xeon).", "vibrations by B3LYP-D4 in C-PCM water, in PySCF, 5 runs (2 to 12 atoms): 7 to 211 s each on 4 vCPUs (AMD EPYC)."]}